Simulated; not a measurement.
{"material": "amorphous As₃₀Sb₁₅Ga₅Se₅₀", "family": "selector and phase-change alloys", "design": {"base": "Se", "second": "Ga", "second_percent": 5, "third": "Sb", "third_percent": 15, "fourth": "As", "fourth_percent": 30}, "nominal_atomic_percent": {"As": 30.0, "Ga": 5.0, "Sb": 15.0, "Se": 50.0}, "method": "One cell of this glass, which learned potentials quenched from the melt and DFT then relaxed. One cell's values scatter about the glass's. The melts were cooled under a load, which was chosen to bring six trial glasses near their measured densities. So fast a quench leaves more disorder than a real glass has, and the composition may really crystallise or unmix. VASP then calculated the cells in r²SCAN+rVV10 at one k-point, without spin. A cell counts as relaxed if no force is over 0.15 eV/Å. A learned potential proposes how the ions follow a strain or a field, and directions in which it slides are pinned. That can leave one cell's modulus a fifth too high. The moduli are Voigt's averages, an upper bound. Neighbours are counted within 0.4 Å of the sum of their covalent radii but not across four-membered rings, and their means are over the atoms. The mean bond length averages each kind of bond's median. The formation energy is from the elements' crystals and molecules, whose runs had their own cutoff and k-meshes, with no correction. The electrons' responses are plain r²SCAN's. The spectrum is of independent electrons on a finer mesh, with the empty bands raised by HSE06's shift. Tauc's line is fitted where α is 100,000 to 400,000 per cm. The index is at 1550 nm, from that spectrum alone. The index leaves out the defects' absorption, below the Tauc gap or under 0.25 eV in r²SCAN. A nearly gapless cell's index can be a fifth from the others'.", "check_against_measurements": {"summary": "Against measurements on chalcogenide films and glasses, this method's mean error, and its root-mean-square error in a change, were: density 3% low and 4% (32 cases, and 1 with no value); Young's modulus 14% low and 20% (32 cases); index 7% high and 11% (18 cases); dielectric constant κ 4% high and 24% (8 cases, and 2 with no value); Tauc gap 22% low and 29% (27 cases). Over amorphous materials of all sorts, they were 1% high and 2% for 50 bond lengths, and 1% high and 13% for 53 coordination numbers. Between like materials the Tauc gap did no better than predicting no change. There were too few cases to judge dielectric constant κ. No formation energy or thermal conductivity was compared.", "properties": {"density": {"bar": "met", "least_change_taken_as_resolved": "10%"}, "Young's modulus": {"bar": "missed, with an error in a change of 20%, against a bar of 13% and 44% for predicting no change", "least_change_taken_as_resolved": "22%"}, "refractive index": {"bar": "missed, with an error in a change of 11%, against a bar of 3.5% and 22% for predicting no change", "least_change_taken_as_resolved": "13%"}, "mean bond length": {"bar": "missed, with an error in a change of 2.7% among films, against a bar of 2% and 22% for predicting no change", "least_change_taken_as_resolved": "4%"}, "mean coordination number": {"bar": "missed, with an error in a change of 13% (15% among films), against a bar of 10% and 69% for predicting no change", "least_change_taken_as_resolved": "17%"}}, "failed": {"Tauc gap, between like materials": "an error in a change of 29%, against a bar of 9% and 24% for predicting no change"}}, "atoms_in_the_cell": {"As": 30, "Ga": 5, "Sb": 15, "Se": 50}, "density_g_per_cm3": 4.807, "youngs_modulus_gpa": 20.331, "mean_coordination": 2.62, "mean_bond_length_angstrom": 2.513, "formation_energy_ev_per_atom": -0.122, "refractive_index": 3.154, "tauc_gap_ev": 1.231, "bulk_modulus_gpa": 14.973, "shear_modulus_gpa": 7.981, "hse06_gap_between_levels_at_gamma_ev": 0.323, "failures": ["It gave no response to a field. Its gap in r²SCAN is under 0.25 eV, which is too narrow for a finite field."], "structure_from_the_learned_potential": {"cubic_cell_side_angstrom": 14.238, "positions_angstrom": {"As": [[6.774, 10.498, 11.339], [0.23, 0.185, 10.784], [10.37, 9.585, 10.475], [11.022, 7.974, 13.996], [2.627, 6.726, 13.004], [8.588, 8.25, 13.526], [7.557, 12.712, 10.429], [1.252, 7.46, 3.595], [7.718, 5.341, 0.544], [4.338, 1.663, 11.488], [1.682, 11.498, 2.781], [2.144, 2.363, 3.372], [2.153, 12.992, 10.068], [9.085, 3.238, 0.512], [11.386, 13.71, 8.56], [8.925, 7.693, 9.739], [0.662, 3.88, 11.991], [8.104, 11.628, 2.514], [13.638, 0.536, 1.163], [13.935, 13.54, 8.468], [13.214, 12.381, 5.158], [8.1, 1.573, 7.869], [4.302, 13.414, 11.303], [0.616, 0.671, 4.338], [1.298, 11.054, 11.436], [8.475, 3.013, 5.926], [6.021, 2.456, 8.906], [5.65, 11.973, 2.781], [8.973, 10.338, 12.345], [1.062, 2.41, 1.076]], "Ga": [[5.41, 1.3, 4.877], [11.584, 5.11, 1.886], [3.764, 10.055, 14.193], [4.498, 6.475, 1.935], [0.887, 6.199, 1.528]], "Sb": [[11.195, 14.032, 4.312], [5.337, 2.841, 0.992], [6.507, 4.869, 6.165], [3.203, 12.851, 6.088], [1.312, 9.968, 7.271], [0.258, 6.904, 8.754], [7.276, 10.29, 7.051], [5.41, 9.3, 3.426], [10.637, 13.9, 13.207], [13.335, 11.371, 13.797], [13.019, 3.354, 8.767], [13.679, 5.936, 4.969], [10.332, 9.917, 4.751], [9.372, 3.224, 9.539], [0.6, 1.357, 6.994]], "Se": [[6.008, 4.555, 13.345], [12.902, 4.713, 10.973], [8.955, 12.095, 8.691], [8.149, 9.249, 2.726], [2.891, 10.328, 4.489], [2.483, 7.729, 7.727], [5.712, 13.343, 5.912], [11.95, 8.381, 11.792], [0.783, 4.649, 7.625], [7.53, 1.427, 0.695], [12.07, 12.357, 11.682], [0.298, 6.936, 13.545], [6.808, 8.917, 9.46], [2.936, 5.092, 0.635], [12.323, 1.622, 13.708], [11.076, 1.249, 10.235], [13.931, 4.143, 2.135], [11.154, 5.596, 13.833], [13.599, 10.867, 3.307], [0.039, 10.046, 9.685], [4.534, 3.229, 6.01], [3.51, 11.12, 8.02], [0.843, 13.302, 14.123], [12.953, 7.704, 6.74], [3.918, 1.189, 13.804], [2.411, 5.286, 11.068], [10.023, 3.511, 2.703], [10.88, 4.686, 7.987], [5.235, 8.197, 0.422], [6.764, 1.947, 11.175], [7.647, 1.668, 4.155], [2.986, 0.793, 7.726], [6.565, 5.407, 2.662], [8.287, 6.645, 11.753], [5.536, 8.659, 5.963], [11.318, 12.411, 1.006], [3.284, 9.777, 11.776], [1.394, 2.254, 10.301], [3.816, 0.647, 3.116], [6.578, 4.84, 8.787], [1.648, 9.789, 1.095], [12.059, 7.051, 3.178], [12.803, 1.847, 3.953], [5.256, 11.901, 0.395], [3.379, 6.46, 4.064], [11.866, 11.107, 6.637], [11.12, 0.938, 6.675], [9.223, 8.588, 6.643], [8.726, 12.017, 4.862], [5.536, 13.285, 9.244]]}}, "structure_relaxed_by_dft": {"cubic_cell_side_angstrom": 14.246, "positions_angstrom": {"As": [[6.824, 10.598, 11.441], [0.219, 0.221, 10.594], [10.318, 9.558, 10.451], [11.084, 7.843, 13.937], [2.664, 6.699, 12.981], [8.635, 8.036, 13.463], [7.646, 12.87, 10.698], [1.114, 7.463, 3.548], [7.768, 5.403, 0.814], [4.305, 1.759, 11.67], [1.63, 11.638, 2.818], [2.248, 2.23, 3.221], [2.259, 13.216, 9.827], [9.17, 3.251, 0.751], [11.261, 13.836, 8.426], [8.835, 7.701, 9.662], [0.474, 3.948, 11.986], [8.311, 11.638, 2.341], [13.621, 0.386, 1.162], [13.938, 13.775, 8.237], [13.26, 12.477, 5.336], [7.826, 1.83, 7.873], [4.269, 13.5, 11.286], [0.877, 0.504, 4.372], [1.315, 11.103, 11.191], [8.03, 3.477, 6.037], [5.776, 2.625, 9.056], [5.793, 11.735, 2.613], [9.007, 10.234, 12.415], [1.024, 2.282, 0.988]], "Ga": [[5.38, 1.203, 4.876], [11.664, 5.075, 1.902], [3.644, 10.094, 14.167], [4.391, 6.419, 2.01], [0.896, 6.087, 1.529]], "Sb": [[11.32, 14.112, 4.306], [5.5, 2.747, 1.18], [5.732, 4.875, 6.301], [3.326, 12.686, 5.953], [1.416, 9.825, 7.147], [0.193, 6.898, 8.791], [7.326, 10.322, 6.978], [5.908, 9.025, 3.188], [10.617, 13.57, 13.315], [13.55, 11.306, 13.447], [12.946, 3.327, 8.646], [13.598, 5.944, 4.969], [10.545, 9.943, 4.848], [9.336, 3.312, 9.52], [0.972, 1.457, 6.904]], "Se": [[6.16, 4.568, 13.559], [12.777, 4.738, 10.83], [9.088, 12.233, 9.0], [8.474, 9.24, 2.392], [3.119, 10.472, 4.339], [2.541, 7.666, 7.916], [5.806, 13.268, 5.848], [11.972, 8.354, 11.728], [0.716, 4.699, 7.582], [7.673, 1.347, 0.817], [12.071, 12.376, 11.511], [0.379, 7.061, 13.6], [6.779, 9.045, 9.492], [2.964, 5.017, 0.634], [12.094, 1.446, 13.862], [10.903, 1.295, 10.184], [13.971, 4.044, 2.149], [11.182, 5.443, 13.834], [13.694, 10.83, 3.597], [14.244, 10.193, 9.489], [4.103, 2.823, 6.15], [3.556, 11.082, 7.986], [0.865, 13.388, 13.952], [13.068, 7.844, 6.693], [4.057, 1.136, 13.983], [2.334, 5.272, 11.081], [10.198, 3.46, 2.894], [10.837, 4.673, 7.86], [5.145, 8.229, 0.526], [6.654, 2.146, 11.269], [7.493, 2.045, 4.212], [3.154, 0.574, 8.096], [6.546, 5.657, 2.899], [8.309, 6.511, 11.627], [5.593, 8.758, 5.926], [11.58, 12.003, 0.904], [3.122, 9.649, 11.765], [1.319, 2.356, 10.319], [3.967, 0.537, 2.971], [6.014, 5.05, 8.879], [1.574, 9.886, 1.152], [12.052, 7.091, 3.112], [13.103, 1.8, 4.372], [5.371, 11.774, 0.239], [3.322, 6.669, 4.129], [11.848, 11.187, 6.786], [10.469, 0.868, 6.561], [9.231, 8.556, 6.548], [8.85, 11.987, 4.709], [5.68, 13.341, 9.36]]}}, "run_times": ["melt and quench on a learned NEP in LAMMPS, and an anneal on PET-MAD-S 1.6, 6 runs (100 atoms): 1,167 to 1,212 s each on 4 vCPUs (AMD EPYC).", "r²SCAN+rVV10 relaxation in VASP, 6 runs (100 atoms): 460 to 1,207 s each on 16 vCPUs (AMD EPYC, Intel Xeon).", "r²SCAN response to a field in VASP, with no result, 2 runs: 85 to 99 s each on 16 vCPUs (AMD EPYC, Intel Xeon).", "r²SCAN+rVV10 elastic constants in VASP, 6 runs (100 atoms): 571 to 1,431 s each on 16 vCPUs (AMD EPYC, Intel Xeon).", "HSE06 levels in VASP, 4 runs (100 atoms): 156 to 250 s each on 16 vCPUs (AMD EPYC, Intel Xeon).", "r²SCAN optical spectrum in VASP, 4 runs (100 atoms): 407 to 875 s each on 16 vCPUs (AMD EPYC, Intel Xeon).", "r²SCAN response to a field in VASP, 2 runs (100 atoms): 2,975 to 4,201 s each on 16 vCPUs (AMD EPYC).", "r²SCAN+rVV10 force constants in VASP (100 atoms): 684 s on 16 vCPUs (AMD EPYC)."]}